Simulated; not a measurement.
{"formula": "MnFe2O4", "space_group": "Fd-3m", "property": "surface energy and band edges", "of": {"face": "(1 1 1)", "terminations": ["Fe, with Mn at 0.62 Å beneath it as cut", "Mn, with 3 O at 0.67 Å beneath it as cut"]}, "method": {"name": "r²SCAN+U (U = 1.7 eV on Mn and 2.5 eV on Fe) on a slab", "program": "dft"}, "notes": ["The cut breaks 9.5 Fe–O (2.04 Å) and 6.3 Mn–O (2.01 Å) bonds per nm², for the two new faces together.", "The slab's two sides differ, so its energy and stress are their means, and any pair of numbers is in the order of the terminations.", "With a U, the d or f electrons at a face may have several states, and no other was sought.", "The slab is bare and stoichiometric. A learned potential (PET-OMat) chose its cut.", "The remaining notes are on the crystal's structure and ground state.", "In our tests on oxides, the gap in r²SCAN with a U missed measured ones by 0.5 eV on average, and was about as often too wide as too narrow.", "r²SCAN+U can choose the wrong magnetic order, or give one to a crystal that really has none."], "caution": "Some of these results are doubtful; see the notes after them.", "structure": {"origin_choice": 2, "cell": {"a": 8.533}, "sites": [["Mn", "8a", 0.125, 0.125, 0.125], ["Fe", "16d", 0.5, 0.5, 0.5], ["O", "32e", 0.2613, 0.2613, 0.2613]], "relaxed_in": "r²SCAN+U (U = 1.7 eV on Mn and 2.5 eV on Fe)", "starting_structure": "a calculated one from the Materials Project", "slab": {"atoms": 70, "thickness_A": 24.6, "surface_cell": {"a": 6.03, "b": 6.03, "gamma": 120.0}}}, "values": {"mean_surface_energy_J_per_m2": null, "ionisation_energy_eV": null, "electron_affinity_eV": null}, "ground_state": {"method": "r²SCAN+U", "program": "dft", "energy_above_hull_meV_per_atom": 0, "magnetic_order": "ferrimagnetic"}, "notes_on_the_results": {"notes": ["Those differ slightly, which adds to the error of any difference between the runs, and can by itself fail a check.", "As cut, the slab has an electric field inside, from a polar cut or from charge that passes between its sides, and it wasn't relaxed. Another termination of this face needn't have one. Such a field tilts a slab's levels, and makes its energy depend on its thickness. So its figures are unreliable, and none is given as a value."], "on_the_method": {"known_error": "None applies, since it gives no value."}}, "run_times": {"this_property": ["The learned potential PET-OMat, first guess at the structure, which DFT may not use (14 atoms): 7 s on 4 vCPUs (Intel Xeon).", "The learned potential PET-OMat, screening and relaxations of candidate slabs, 4 runs: from 92 s (at most 96 atoms, 1 face) to 4.8 min (at most 96 atoms, 7 faces) on 16 vCPUs (AMD EPYC), summing to 11 min.", "r²SCAN+U single point, 21 runs (spin-polarised): from 27 s (28 atoms, 105 k-points) to 17 min (140 atoms, 45 k-points, cell with vacuum) on 16 vCPUs (AMD EPYC), summing to 61 min.", "r²SCAN+U single point, 8 runs (spin-polarised): from 14 s (14 atoms, 80 k-points) to 6.4 min (56 atoms, 20 k-points, cell with vacuum) on 4 vCPUs, summing to 12 min.", "r²SCAN+U relaxation in a fixed cell (84 atoms, 6 k-points, spin-polarised, cell with vacuum, 5 steps): 8 s on one H100 GPU.", "r²SCAN+U relaxation in a fixed cell, 5 runs (spin-polarised, cell with vacuum): from 80 s (84 atoms, 4 k-points, 5 steps) to 4.9 min (140 atoms, 6 k-points, 5 steps) on 16 vCPUs (AMD EPYC), summing to 16 min.", "r²SCAN+U relaxation in a fixed cell (56 atoms, 6 k-points, spin-polarised, cell with vacuum, 6 steps): 2.9 min on 4 vCPUs (Intel Xeon 6975P-C).", "r²SCAN+U single point with band energies, 4 runs (spin-polarised, cell with vacuum): from 5.6 min (84 atoms, 20 k-points, bands at 20 k-points) to 9.1 min (140 atoms, 8 k-points, bands at 14 k-points) on 16 vCPUs (AMD EPYC), summing to 31 min.", "r²SCAN+U single point with band energies (14 atoms, 4×4×4 k-mesh, bands at 1 k-point, spin-polarised): 9 s on 4 vCPUs (AMD EPYC).", "HSE06 single point (14 atoms, 4×4×4 k-mesh, spin-polarised): 25 s on 16 vCPUs (AMD EPYC).", "HSE06 single point, 3 runs (spin-polarised, cell with vacuum): from 2.7 min (84 atoms, 2 k-points) to 5.5 min (84 atoms, 4 k-points) on 16 vCPUs (AMD EPYC), summing to 11 min.", "HSE06 single point (84 atoms, 6 k-points, spin-polarised, cell with vacuum): 7.9 min on 32 vCPUs (AMD EPYC).", "r²SCAN+U relaxation in a fixed cell (140 atoms, 12 k-points, spin-polarised, cell with vacuum, 4 steps): 33 min on 32 vCPUs (AMD EPYC).", "r²SCAN+U single point (84 atoms, 12 k-points, spin-polarised, cell with vacuum): 12 min on 16 vCPUs (AMD EPYC).", "r²SCAN+U single point (84 atoms, 63 k-points, spin-polarised, cell with vacuum): 35 min on 32 vCPUs (AMD EPYC).", "Together these used 80 vCPU-hours and 8 s of an H100.", "These runs were for 7 cuts of its faces together."]}}